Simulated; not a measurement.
{"formula": "Nb6WIn", "space_group": "Pm-3", "property": "electric field gradients and quadrupole couplings", "method": {"name": "r²SCAN", "program": "dft", "known_error": "In our tests on 74 crystals, 83 quadrupole couplings of various elements lay typically 10% from the measured ones, and within 25% four times in five, though small ones can be far off."}, "notes": ["The gradients are for atoms at rest. Vzz is the tensor's principal value of largest size. A coupling is the size of eQVzz/h, for the isotope's tabulated quadrupole moment Q (Stone, IAEA, INDC(NDS)-0833, 2021).", "Spin–orbit coupling is left out, which can move the gradients at and beside W and In. In our tests it moved some heavy elements' by next to nothing, and Bi's in Bi₂Se₃ by over half."], "caution": "Some of these results are doubtful; see the notes after them.", "structure": {"cell": {"a": 5.253}, "sites": [["Nb", "6f", 0.2404, 0, 0.5], ["W", "1a", 0, 0, 0], ["In", "1b", 0.5, 0.5, 0.5]], "relaxed_in": "r²SCAN", "starting_structure": "a calculated one from the Alexandria database"}, "values": {"sites": {"Nb": {"Vzz_1e21_V_per_m2": 12.5, "asymmetry": 0.93, "Vzz_axis": "along ⟨100⟩ (towards a neighbouring Nb)", "isotope": "93Nb", "quadrupole_coupling_size_MHz": 96.6, "highest_NQR_line_MHz": 14.9}, "W": {"Vzz_1e21_V_per_m2": 0.0}, "In": {"Vzz_1e21_V_per_m2": 0.0}}}, "ground_state": {"method": "r²SCAN", "program": "dft", "energy_above_hull_meV_per_atom": 5, "magnetic_order": "none"}, "notes_on_the_results": {"notes": ["By Löwdin's projections, Nb's d orbitals hold 4.34 electrons, and dxy + dx²−y² − (dxz + dyz)/2 − dz² is −0.19, with z along the axis of Vzz. These counts move charge from anions to cations, so they compare only between sites with like neighbours, and to about 0.03 electron. A positive imbalance makes Vzz more positive, but uneven p orbitals, which aren't counted, often outweigh it.", "Where the asymmetry is near 1, Vzz's sign and axis say little."]}, "run_times": {"this_property": ["r²SCAN single point with electric field gradients (8 atoms, 2,662 k-points): 11 s on 16 vCPUs (AMD EPYC).", "r²SCAN single point with electric field gradients (8 atoms, 1,372 k-points): 18 s on 4 vCPUs (AMD EPYC).", "r²SCAN single point (8 atoms, 686 k-points): 12 s on 4 vCPUs (AMD EPYC).", "Together these used 4.9 vCPU-minutes."]}}